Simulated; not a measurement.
{"formula": "PdAu", "space_group": "P2/m", "property": "relaxed structure and formation energy", "method": {"name": "r²SCAN", "program": "our DFT code", "known_error": "On alloys and other crystals with few anions or none in our tests, it missed measured formation enthalpies by 0.05 eV per atom and volumes by 1.5% on average. Its competing phases and elements may have used any of our builds. Put on one zero, their energies agreed within 0.13 meV per atom in nine of ten, but about one magnetic run in fifty ended in another state."}, "notes": ["A learned potential took the relaxation's first steps, and DFT finished it. No distortion of lower symmetry was looked for, except any that an order of spins or orbitals brings, so the crystal may be unstable against one.", "The values with spin–orbit coupling rest on a further run, with no atom moved. All the others leave it out. In our tests on six compounds, our DFT code and VASP differed by 0.01 eV per atom on average in the coupling's effect on the formation energy.", "The hull is built from a list of measured and predicted phases of these elements, in the same method. Most of those were relaxed by a learned potential and then loosely by DFT, which in a few left the potential's cell as it was.", "In our tests the cohesive energies of 22 transition metals missed by 0.4 eV per atom on average, and a compound carries its elements' errors in proportion.", "The states at the Fermi level are averaged over about 0.1 eV.", "A label such as Pd1 counts that element's sites, in the structure's order.", "The formation energy is relative to fcc Pd (ferromagnetic in r²SCAN, unlike the real metal; the moments lower that metal by about 10 meV per Pd atom) and fcc Au."], "caution": "Some of these results are doubtful; see the notes after them.", "structure": {"cell": {"a": 4.879, "b": 2.83, "c": 7.26, "beta": 103.97}, "sites": [["Pd", "1a", 0, 0, 0], ["Pd", "2m", 0.2323, 0, 0.6673], ["Au", "1e", 0.5, 0.5, 0], ["Au", "2n", 0.2644, 0.5, 0.3332]], "relaxed_in": "r²SCAN", "before_relaxation": {"source": "a calculated one from the Open Quantum Materials Database", "space_group": "P2/m", "cell": {"a": 4.923, "b": 2.862, "c": 7.243, "beta": 103.81}, "sites": [["Pd", "1a", 0, 0, 0], ["Pd", "2m", 0.2289, 0, 0.6677], ["Au", "1e", 0.5, 0.5, 0], ["Au", "2n", 0.2678, 0.5, 0.3333]]}}, "values": {"formation_energy_eV_per_atom": -0.087, "energy_above_hull_meV_per_atom": 24, "cohesive_energy_eV_per_atom": 3.85, "band_gap_eV": 0.0, "states_at_fermi_level_per_eV_per_atom": 0.6, "unenhanced_sommerfeld_coefficient_mJ_per_K2_per_mol_of_atoms": 1.42, "density_g_per_cm3": 15.54, "volume_Å3_per_atom": 16.21, "magnetic_order": "none", "formation_energy_with_spin_orbit_eV_per_atom": -0.097, "band_gap_with_spin_orbit_eV": 0.0, "states_at_fermi_level_with_spin_orbit_per_eV_per_atom": 0.64, "dimensions_of_bonding": 3, "is_polar": false, "nearest_neighbours_Å": {"Pd–Au": 2.81}, "neighbours": {"Pd1": "8 Au (4 at 2.82 and 4 at 2.83 Å) and 4 Pd (2 at 2.83 and 2 at 2.91 Å) [cuboctahedron]", "Pd2": "8 Au (2 at 2.81, 4 at 2.83 and 2 at 2.85 Å) and 4 Pd (2 at 2.83, 1 at 2.89 and 1 at 2.91 Å) [anticuboctahedron]", "Au1": "8 Pd (4 at 2.82 and 4 at 2.83 Å) and 4 Au (2 at 2.83 and 2 at 2.92 Å) [cuboctahedron]", "Au2": "8 Pd (2 at 2.81, 4 at 2.83 and 2 at 2.85 Å) and 4 Au (2 at 2.83, 1 at 2.91 and 1 at 2.92 Å) [anticuboctahedron]"}, "lowest_mixture_of_other_formulas": [{"formula": "Pd5Au4", "space_group": "C2/m", "share_of_atoms": 0.562, "formation_energy_eV_per_atom": -0.093, "structure_is_from": "Alexandria"}, {"formula": "Pd3Au4", "space_group": "C2/m", "share_of_atoms": 0.438, "formation_energy_eV_per_atom": -0.109, "structure_is_from": "our own calculations"}], "energy_above_that_mixture_meV_per_atom": 13}, "notes_on_the_results": {"notes": ["The crystal lies 24 meV per atom above another structure of this formula, one from our own calculations in space group I4_1/amd. That structure has a formation energy of −0.111 eV per atom and 16.2 Å³ per atom, and is listed with 4 atoms in its primitive cell. On its own mesh of k-points, that structure's gap is zero in r²SCAN.", "No lower state came from starting with parallel spins."]}, "run_times": {"relaxation_and_ground_state": ["The learned potential PET-MAD, first guess at the structure, which DFT may not use (6 atoms): 10 s on 4 vCPUs (AMD EPYC).", "Our DFT code, r²SCAN single point, 5 runs (6 atoms): from 10 s (336 k-points, light settings) to 35 s (336 k-points, spin-polarised, light settings) on 4 vCPUs (Intel Xeon), summing to 1.8 min.", "Our DFT code, r²SCAN relaxation, 2 runs (6 atoms): 11 s (396 k-points, 7 steps) and 28 s (840 k-points, 6 steps) on 16 vCPUs (Intel Xeon).", "Our DFT code, r²SCAN single point with band energies (6 atoms, 432 k-points, bands at 604 k-points): 11 s on 16 vCPUs (Intel Xeon).", "Our DFT code, r²SCAN single point with density of states (6 atoms, 180 k-points, 1,440-point k-mesh for the density of states): 8 s on 16 vCPUs (Intel Xeon).", "Our DFT code, r²SCAN+SOC single point with density of states (6 atoms, 180 k-points, 1,440-point k-mesh for the density of states): 39 s on 16 vCPUs (Intel Xeon).", "Together these used 34 vCPU-minutes."]}}